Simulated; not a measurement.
{"formula": "MnIr2Te6", "space_group": "C2/m", "property": "Mössbauer parameters", "of": {"nucleus": "193Ir"}, "method": {"name": "r²SCAN", "program": "dft", "known_error": "These runs use the DFT code's usual PAW data, as the ground state did."}, "notes": ["The hyperfine field rests on the calculated magnetic order, leaves out its orbital and dipolar parts, which can be as large, and isn't given as a value. It has hardly been tested at this nucleus, and may be several times off.", "Spin–orbit coupling is left out, which can move the gradients at and beside Ir and Te. In our tests it moved some heavy elements' by next to nothing, and Bi's in Bi₂Se₃ by over half.", "The gradients are those of the magnetic state, whose order, uneven filling of the orbitals or slight distortion can give a site a gradient or an asymmetry that the structure's symmetry forbids.", "Where the asymmetry is near 1, the signs and Vzz's axis say little.", "The remaining notes are on the crystal's structure and ground state.", "r²SCAN can give a metal moments that are too large, or that the real one lacks, and can choose the wrong order."], "structure": {"cell": {"a": 20.125, "b": 4.025, "c": 5.591, "beta": 90.53}, "sites": [["Mn", "2a", 0, 0, 0], ["Ir", "4i", 0.3387, 0, 0.517], ["Te", "4i", 0.121, 0, 0.2091], ["Te", "4i", 0.2178, 0, 0.7271], ["Te", "4i", 0.4532, 0, 0.2894]], "relaxed_in": "r²SCAN", "starting_structure": "a calculated one from the Open Quantum Materials Database"}, "values": {"sites": {"Ir": {"isomer_shift_mm_per_s": -0.65, "quadrupole_splitting_mm_per_s": 1.43, "Vzz_1e21_V_per_m2": 8.07, "asymmetry": 0.98, "contact_hyperfine_field_T": null}}}, "ground_state": {"method": "r²SCAN", "program": "dft", "energy_above_hull_meV_per_atom": 60, "magnetic_order": "ferromagnetic"}, "notes_on_the_results": {"notes": ["The parameters are for atoms at rest. Velocities are for the γ ray of 73 keV. The splitting has the sign of eQVzz, for the ground level's tabulated quadrupole moment Q of +751 mb (Stone, IAEA, INDC(NDS)-0833, 2021).", "At Ir the asymmetry is so near 1 that the quadrupole splitting and Vzz have no sign.", "At Ir the calculation gives a contact hyperfine field of +9.2 T, counted as positive along the crystal's net spin moment.", "By Löwdin's projections in the DFT code, Ir's d orbitals hold 8.12 electrons, and dxy + dx²−y² − (dxz + dyz)/2 − dz² is −0.03, with z along the axis of Vzz. These counts move charge from anions to cations, so they compare only between sites with like neighbours, and to about 0.03 electron. A positive imbalance makes Vzz more positive, but uneven p orbitals, which aren't counted, often outweigh it.", "The isomer shift is against Ir metal, from the density at the nucleus by a straight line that is fitted to the measured shifts of 7 sites. So few sites make the known error itself unsure, and five of them are complex ions, which we calculated in salts of our own choice."]}, "run_times": {"this_property": ["r²SCAN single point with electric field gradients (9 atoms, 1,760 k-points, spin-polarised): 5.1 min on 16 vCPUs (Intel Xeon).", "r²SCAN single point with electric field gradients on a coarser k-mesh as a check (9 atoms, 972 k-points, spin-polarised): 2.3 min on 16 vCPUs (Intel Xeon).", "r²SCAN single point (9 atoms, 400 k-points, spin-polarised): 56 s on 16 vCPUs (AMD EPYC).", "Together these used 2.2 vCPU-hours."]}}